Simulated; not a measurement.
{"formula": "CaNiPdGa2", "space_group": "I-4m2", "property": "plasma frequency and Fermi velocity", "method": {"name": "r²SCAN", "program": "The DFT code and BoltzTraP2 26.3.1", "known_error": "In our tests on 28 metals, its plasma frequencies missed the measured ones by 13% in the median and were mostly too high, most of all in the magnets Fe and FeSn, at 1.7 and 2.6 times the measured."}, "notes": ["BoltzTraP2 interpolated the bands from 210 irreducible k-points. The sums over the Fermi surface are at 300 K, without spin–orbit coupling. The plasma frequency is Drude's, unscreened. All electrons are taken to have one mean free path λ, which isn't calculated. Correlations that make electrons heavier are left out."], "structure": {"cell": {"a": 4.064, "c": 10.657}, "sites": [["Ca", "2a", 0, 0, 0], ["Ni", "2c", 0, 0.5, 0.25], ["Pd", "2d", 0, 0.5, 0.75], ["Ga", "4e", 0, 0, 0.3775]], "relaxed_in": "r²SCAN", "starting_structure": "a calculated one from the Alexandria database"}, "values": {"plasma_frequency_eV": 4.7, "rms_fermi_velocity_1e5_m_per_s": 5.41, "resistivity_times_mean_free_path_1e-16_ohm_m2": 13.5, "lowest_plasma_frequency_eV": 4.48, "highest_plasma_frequency_eV": 5.11, "resistivity_times_mean_free_path_along_best_axis_1e-16_ohm_m2": 13.3, "resistivity_times_mean_free_path_along_worst_axis_1e-16_ohm_m2": 13.9}, "ground_state": {"method": "r²SCAN", "program": "dft", "energy_above_hull_meV_per_atom": 64, "magnetic_order": "none"}, "notes_on_the_results": {"notes": ["The plasma frequency is 4.48 eV in the ab plane and 5.11 along c, with a root mean square of 4.70. On their own k-mesh, these sums have 0.51 states per eV and atom at the Fermi level.", "The resistivity times λ is 13.3 × 10⁻¹⁶ Ω m² in the ab plane and 13.9 along c, with a harmonic mean of 13.5."]}, "run_times": {"this_property": ["r²SCAN single point with band energies, 3 runs (5 atoms, 512 k-points): from 16 s (bands at 89 k-points) to 32 s (bands at 320 k-points) on 4 vCPUs (AMD EPYC), summing to 72 s.", "BoltzTraP2, band interpolation and Boltzmann transport, 2 runs (5 atoms, 5 bands): 9 s (89 irreducible k-points) and 12 s (210 irreducible k-points) on 4 vCPUs (AMD EPYC).", "Together these used 6.2 vCPU-minutes."]}}